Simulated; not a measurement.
{"formula": "WMoTe2Se2", "space_group": "P-6m2", "property": "Bader charges", "method": {"name": "r²SCAN+rVV10, with Bader's analysis of the density", "program": "our DFT code", "known_error": "In our tests on over 100 crystals, our DFT code's and VASP's mean charges of an element differed by 0.01 e in the median, and by about 0.3 e at most, in perchlorates, where our DFT code's match a calculation with all the electrons."}, "notes": ["A Bader charge is not an oxidation state: in a salt it's usually smaller, and in an alloy it also counts how the atoms share the space.", "Our own script averages the atoms' charges, and gives any maximum of the density on a bond between two like atoms of a non-metal or metalloid to those atoms.", "The values leave out spin–orbit coupling.", "The remaining notes are on the crystal's structure and ground state.", "Without spin–orbit coupling, a narrow gap in r²SCAN+rVV10 of a compound of Sb, Te, Hg or Tl can be too wide as well as too narrow.", "With spin–orbit coupling a gap in r²SCAN+rVV10 is usually too narrow, so it needn't be nearer the real one than the gap without."], "values": {"mean_charges_e": {"W": 1.2, "Mo": 0.63, "Te": -0.3, "Se": -0.61}, "mean_basin_volumes_Å3": {"W": 14.9, "Mo": 15.5, "Te": 28.8, "Se": 25.1}}, "structure": {"cell": {"a": 3.412, "c": 13.708}, "sites": [["W", "1a", 0, 0, 0], ["Mo", "1d", "1/3", "2/3", 0.5], ["Te", "2g", 0, 0, 0.3655], ["Se", "2h", "1/3", "2/3", 0.1187]], "relaxed_in": "r²SCAN+rVV10", "starting_structure": "a calculated one from the Alexandria database"}, "ground_state": {"method": "r²SCAN+rVV10", "program": "our DFT code", "energy_above_hull_meV_per_atom": 35, "magnetic_order": "none"}, "run_times": {"this_property": ["Our DFT code, r²SCAN+rVV10 single point with Bader charges (6 atoms, 363 k-points): 18 s on 4 vCPUs (AMD EPYC)."]}}